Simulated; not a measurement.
{"formula": "Nb2Co2GaSb", "space_group": "I-42d", "property": "phonon spectrum", "method": {"name": "harmonic phonons by finite displacements in r²SCAN", "program": "The DFT code for the forces and phonopy 4.13 for the interpolation, with our own scripts for the force constants and sums", "known_error": "In our tests of r²SCAN on insulators without moments, the highest optical frequency at Γ, without any longitudinal shift, was typically 1.3% from the measured one (91 crystals) and the entropy at 298 K 1.2% (62), with nine in ten within about 6 and 4%, but one soft polar mode was 30% too low."}, "notes": ["The force constants are from frozen waves at 4 distinct wavevectors, on a superlattice that is at least 11 Å across.", "The LO–TO splitting is from Born charges and ε∞ found by perturbation theory with r²SCAN.", "The optical frequencies at Γ are without the shift of the longitudinal modes.", "The sums over the modes are given whether or not the crystal survives to each temperature, and leave out anharmonicity and thermal expansion.", "An instability between the calculated wavevectors could be missed, as could a weak one to a uniform strain.", "The Debye temperature is that of a Debye spectrum with the same mean frequency, and can lie far from the usual one, which rests on the sound waves.", "The dispersion's lines are in the reciprocal axes of the conventional cell, and run from Γ up to the wave that doubles the primitive cell. A point with * is interpolated, which is least sure for the lowest branches, and can make a real mode imaginary. At ζ = 0 the longitudinal modes have their shift for that direction.", "Wavevectors q are in the reciprocal axes of the conventional cell.", "The values leave out spin–orbit coupling.", "The remaining notes are on the crystal's structure and ground state.", "r²SCAN puts the magnetic metals Cr, Fe and Co too low in energy beside many of their compounds, so one that has been made can seem unstable, most of all where that element is among its competing phases.", "In an intermetallic compound, boride, carbide or silicide of a transition metal, the gap in r²SCAN can be too wide as well as too narrow."], "caution": "The crystal's structure or ground state is in some doubt; see the notes after the results.", "structure": {"cell": {"a": 5.817, "c": 11.602}, "sites": [["Nb", "8c", 0, 0, 0.2428], ["Co", "8d", 0.2483, 0.25, 0.125], ["Ga", "4a", 0, 0, 0], ["Sb", "4b", 0, 0, 0.5]], "relaxed_in": "r²SCAN", "starting_structure": "a calculated one from the Open Quantum Materials Database"}, "values": {"has_imaginary_modes": false, "highest_frequency_cm-1": 329, "optical_frequencies_at_gamma_cm-1": [114, 115, 115, 120, 120, 131, 131, 172, 180, 196, 196, 200, 203, 210, 210, 216, 216, 224, 238, 238, 241, 243, 253, 260, 262, 262, 265, 265, 277, 277, 277, 285, 296], "highest_longitudinal_frequency_at_gamma_cm-1": 329, "frequencies_at_zone_boundary_cm-1": {"q = (0, 0, 1)": [83, 83, 84, 84, 117, 117, 123, 123, 124, 124, 164, 164, 177, 177, 204, 204, 215, 215, 217, 217, 218, 218, 243, 243, 250, 250, 254, 254, 268, 268, 270, 270, 293, 293, 323, 323], "q = (1/2, 0, 1/2)": [92, 94, 103, 109, 117, 123, 135, 150, 160, 164, 165, 170, 171, 175, 194, 197, 209, 211, 215, 221, 224, 225, 232, 239, 243, 246, 255, 255, 261, 264, 265, 266, 285, 290, 308, 317], "q = (1/2, 1/2, 0)": [109, 109, 134, 134, 142, 142, 145, 145, 174, 174, 176, 176, 187, 187, 190, 190, 196, 196, 200, 200, 227, 227, 237, 237, 241, 241, 252, 252, 262, 262, 267, 267, 287, 287, 298, 298]}, "dispersion_cm-1": {"(ζ, 0, 0)": {"ζ = 0": [0, 0, 0, 114, 115, 115, 120, 120, 131, 131, 172, 180, 196, 196, 200, 203, 210, 210, 216, 217, 224, 238, 239, 241, 243, 253, 260, 262, 265, 265, 274, 277, 277, 285, 296, 329], "ζ = 1/2*": [83, 85, 109, 111, 118, 123, 137, 142, 159, 171, 171, 177, 179, 179, 187, 194, 203, 205, 211, 216, 227, 228, 232, 240, 245, 251, 252, 255, 261, 263, 264, 269, 285, 295, 298, 322], "ζ = 1": [83, 83, 84, 84, 117, 117, 123, 123, 124, 124, 164, 164, 177, 177, 204, 204, 215, 215, 217, 217, 218, 218, 243, 243, 250, 250, 254, 254, 268, 268, 270, 270, 293, 293, 323, 323]}, "(ζ, ζ, 0)": {"ζ = 0": [0, 0, 0, 114, 115, 115, 120, 120, 131, 131, 172, 180, 196, 196, 200, 203, 210, 210, 216, 217, 224, 238, 239, 241, 243, 253, 260, 262, 265, 265, 274, 277, 277, 285, 296, 329], "ζ = 1/4*": [64, 71, 115, 116, 132, 134, 136, 140, 146, 147, 159, 165, 189, 191, 195, 201, 204, 210, 220, 222, 222, 230, 230, 235, 241, 251, 253, 262, 266, 267, 269, 269, 281, 286, 290, 321], "ζ = 1/2": [109, 109, 134, 134, 142, 142, 145, 145, 174, 174, 176, 176, 187, 187, 190, 190, 196, 196, 200, 200, 227, 227, 237, 237, 241, 241, 252, 252, 262, 262, 267, 267, 287, 287, 298, 298]}, "(0, 0, ζ)": {"ζ = 0": [0, 0, 0, 114, 115, 115, 120, 120, 131, 131, 172, 180, 196, 196, 200, 203, 210, 210, 216, 216, 225, 238, 238, 241, 243, 260, 262, 262, 265, 265, 272, 277, 277, 277, 296, 328], "ζ = 1/2*": [45, 45, 87, 108, 108, 119, 119, 126, 126, 129, 144, 153, 200, 200, 204, 213, 213, 213, 219, 219, 224, 224, 239, 239, 244, 246, 257, 257, 266, 266, 274, 274, 283, 288, 310, 327], "ζ = 1": [83, 83, 84, 84, 117, 117, 123, 123, 124, 124, 164, 164, 177, 177, 204, 204, 215, 215, 217, 217, 218, 218, 243, 243, 250, 250, 254, 254, 268, 268, 270, 270, 293, 293, 323, 323]}}, "density_of_states": {"bin_width_cm-1": 20, "percent_of_modes": [0, 0, 1, 1, 2, 7, 10, 7, 6, 8, 13, 11, 12, 11, 7, 3, 1]}, "mean_frequency_cm-1": 204, "mean_frequency_by_element_cm-1": {"Nb": 195, "Co": 239, "Ga": 184, "Sb": 172}, "debye_temperature_of_the_mean_frequency_K": 391, "widest_gap_cm-1": 0, "zero_point_energy_meV_per_atom": 37.9, "vibrational_free_energy_meV_per_atom": {"50 K": 38, "100 K": 36, "200 K": 22, "298 K": -2, "600 K": -118, "1000 K": -331}, "vibrational_entropy_J_per_K_mol_atoms": {"50 K": 1.4, "100 K": 7.1, "200 K": 19.1, "298 K": 27.9, "600 K": 44.5, "1000 K": 57.1}, "isochoric_heat_capacity_J_per_K_mol_atoms": {"50 K": 4.0, "100 K": 13.0, "200 K": 20.7, "298 K": 22.9, "600 K": 24.4, "1000 K": 24.7}, "isochoric_specific_heat_at_298_K_J_per_g_K": 0.277, "mean_on_site_force_constant_N_per_m": {"Nb": 226, "Co": 210, "Ga": 149, "Sb": 242}, "rms_displacement_along_one_axis_at_298_K_Å": {"Nb": 0.058, "Co": 0.059, "Ga": 0.067, "Sb": 0.058}, "rms_displacement_along_one_axis_at_0_K_Å": {"Nb": 0.032, "Co": 0.036, "Ga": 0.038, "Sb": 0.031}, "rms_displacement_by_axis_at_298_K_Å": {"Nb": {"c": 0.058, "perpendicular to c": 0.058}, "Co": {"c": 0.06, "perpendicular to c": 0.059}, "Ga": {"c": 0.064, "perpendicular to c": 0.068}, "Sb": {"c": 0.06, "perpendicular to c": 0.057}}}, "ground_state": {"method": "r²SCAN", "program": "dft", "energy_above_hull_meV_per_atom": 15, "magnetic_order": "none"}, "notes_on_the_results": {"notes": ["The zone's boundary is listed only where a wave doubles the cell. The softest mode there has 36% of its kinetic energy on Nb, 28% on Sb, 19% on Co and 17% on Ga, and moves the atoms mostly perpendicular to c.", "The spectrum has no gap wider than 6 cm⁻¹.", "The remaining notes are on the crystal's structure and ground state.", "The crystal lies 15 meV per atom above another structure of this formula, one from our own calculations in space group R3m."]}, "run_times": {"this_property": ["r²SCAN single point (12 atoms, 256 k-points): 28 s on 4 vCPUs (AMD EPYC).", "r²SCAN single point, 45 runs: from 24 s (12 atoms, 256 k-points) to 73 s (24 atoms, 128 k-points) on 16 vCPUs, summing to 37 min.", "r²SCAN DFPT permittivity and Born charges with their ground state (12 atoms, 147 k-points, further k-points of its own for the field's response): 65 s on 16 vCPUs (AMD EPYC).", "phonopy, phonon spectrum and thermal properties from given force constants (12 atoms): 3 s on 4 vCPUs (AMD EPYC).", "phonopy, phonon density of states from given force constants (12 atoms): 2 s on 4 vCPUs (AMD EPYC).", "phonopy, phonon dispersion from given force constants (12 atoms): 2 s on 4 vCPUs (AMD EPYC).", "Together these used 10 vCPU-hours."]}}